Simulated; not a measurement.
{"formula": "TiAu2Zn6", "space_group": "C2/m", "property": "orbital make-up of the electronic states", "method": {"name": "r²SCAN, with Löwdin's projections of the states", "program": "our DFT code", "known_error": "In our tests on 61 crystals, our DFT code and VASP agreed within 0.05 eV on a centre and 1 point on a share nine times in ten, but another choice of orbitals often changes a share by 10 to 60% of itself, and typically moves a centre by 0.1 eV, or by 0.3 for an early metal's d and 0.7 for a metal's p."}, "notes": ["Our DFT code projects the states on free atoms' orbitals, made orthogonal by Löwdin's method, and our own script averages over energy, so counts and shares are approximate.", "A shell's centre is the mean energy of the middle 80% of its filled states, over all its element's atoms, and its marks are the means around their 10% and 90% points. Its count includes its share of the bonds, so a formally empty shell has one too.", "In our tests against measurement (in arXiv:1505.05245 and arXiv:2007.11150), r²SCAN put the d states of Zn and Cd 1.6 to 3.2 eV too high.", "Energies are from the Fermi level, and states are counted down to −12 eV, or −17 for Ti 3d and Zn 3d. A shell may have gaps between its marks, so its centre is a mean and needn't be a level. Weight in a distant band can pull a mark far out, and the centre too.", "Densities of states are of both spins, and are converged to about 5%, except beside narrow peaks and in dips. Those at the Fermi level are averaged over about 0.1 eV, so beside a steep edge they take in its tail.", "These states are calculated without spin–orbit coupling, which would split Au 5d."], "caution": "Some of these results are doubtful; see the notes after them.", "values": {"filled_shells": {"Ti 3d": {"electrons_per_atom": 3.3, "centre_eV": -1.78, "lower_mark_eV": -6.1, "upper_mark_eV": -0.3}, "Au 5d": {"electrons_per_atom": 9.7, "centre_eV": -5.55, "lower_mark_eV": -7.5, "upper_mark_eV": -4.2}, "Zn 3d": {"electrons_per_atom": 10.0, "centre_eV": -7.9, "lower_mark_eV": -8.5, "upper_mark_eV": -7.2}}, "states_at_the_fermi_level_per_eV_per_atom": 0.31, "mean_states_per_eV_per_atom_in_ranges_from_the_fermi_level": {"−1.5 to 0 eV": 0.35, "−0.3 to 0 eV": 0.28, "0 to 0.3 eV": 0.41, "0 to 1.5 eV": 0.55}, "shares_at_the_fermi_level_percent": {"Ti 3d": 50, "Au 5d": 5, "Zn 3d": 1, "the rest": 44}, "states_at_the_fermi_level_per_eV_per_atom_of_its_element": {"Ti 3d": 1.4, "Au 5d": 0.069, "Zn 3d": 0.006}}, "structure": {"cell": {"a": 7.563, "b": 4.394, "c": 8.412, "beta": 92.9}, "sites": [["Ti", "2a", 0, 0, 0], ["Au", "4i", 0.3216, 0, 0.833], ["Zn", "4i", 0.0123, 0, 0.3353], ["Zn", "4i", 0.3332, 0, 0.5206], ["Zn", "4i", 0.3438, 0, 0.162]], "relaxed_in": "r²SCAN", "starting_structure": "a calculated one from the Alexandria database"}, "ground_state": {"method": "r²SCAN", "program": "our DFT code", "energy_above_hull_meV_per_atom": 69, "magnetic_order": "none"}, "notes_on_the_results": {"notes": ["Within 1.5 eV of the Fermi level the density of states, per eV and atom and averaged over about 0.1 eV, is highest (0.82) at +0.80 eV. It stays above half of that from +0.18 to +1.28 eV. Within 1.5 eV of the Fermi level it is lowest (0.27) at −0.25 eV.", "The rest of the states lies in shells that aren't named, such as most elements' outer s, or in no orbital, as between the atoms. At the Fermi level it is so large that the named shells are a poor description. Most metals' empty p shells aren't projected on, so their neighbours' counts and shares take in part of that weight."]}, "run_times": {"this_property": ["Our DFT code, r²SCAN single point with density of states (9 atoms, 405 k-points, 2,312-point k-mesh for the density of states): 35 s on 16 vCPUs (AMD EPYC)."]}}